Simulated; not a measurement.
{"formula": "Ba3MgGe2", "space_group": "Ibam", "property": "refractive index and optical absorption", "method": {"name": "r²SCAN by independent particles, moved to HSE06's gap, without excitons, local fields, phonons or spin–orbit coupling", "program": "dft", "known_error": "In our tests on 54 crystals with direct gaps over 1.2 eV, it missed the refractive index measured below the gap by 3% on average, while Abbe numbers were about a quarter too high, and absorption near the edge was often only half the measured."}, "caution": "The crystal's structure or ground state is in some doubt; see the notes after the results.", "structure": {"cell": {"a": 7.838, "b": 15.394, "c": 7.002}, "sites": [["Ba", "4a", 0, 0, 0.25], ["Ba", "8j", 0.1869, 0.3193, 0], ["Mg", "4b", 0.5, 0, 0.25], ["Ge", "8j", 0.2081, 0.6077, 0]], "relaxed_in": "r²SCAN", "starting_structure": "a calculated one from the Alexandria database"}, "values": {"refractive_index_at_long_wavelengths": 4.01, "electronic_permittivity": 16.1, "refractive_index_at_589_nm": 4.0, "refractive_index_at_589_nm_by_polarisation": {"along a": 4.29, "along b": 3.86, "along c": 3.96}, "birefringence_at_long_wavelengths": 0.535, "birefringence_at_589_nm": 0.433, "abbe_number": null, "onset_of_direct_absorption_at_1_per_μm_eV": 0.7, "onset_above_band_gap_eV": 0.25, "onset_of_direct_absorption_at_10_per_μm_eV": 1.19, "direct_absorption_at_589_nm_per_μm": 68, "efficiency_of_an_ideal_solar_cell_0.5_μm_thick_by_direct_absorption_percent": 11.0}, "ground_state": {"method": "r²SCAN", "program": "dft", "energy_above_hull_meV_per_atom": 74, "magnetic_order": "none"}, "notes_on_the_results": {"notes": ["Every transition is moved up by 0.18 eV, which makes the least direct gap 0.45 eV, as in HSE06. That is also its band gap.", "The transition across r²SCAN's least direct gap, at Γ, is weak: its Kane energy 2|p|²/m is 0.39 eV, as a mean over polarisations (0.00 along a, 0.00 along b and 1.2 along c). The first transition at that point whose mean Kane energy is 1 eV or more lies 0.77 eV higher.", "Some polarisation reaches 1 per μm at 0.47 eV, and at 0.99 eV all of them do, a spread of 0.52 eV. By axis, it is first reached at 0.80 eV along a, 0.99 eV along b and 0.47 eV along c.", "Up to 7 eV, the mean ε₂, smoothed by 0.1 eV, has a peak of 24 at 2.0 eV.", "Light of 589 nm lies above the direct gap, so the index there is the real part of a complex one, which we haven't tested and which can change fast with the wavelength. The mean index doesn't rise from 656 nm to 486, where it is 4.86 and 3.21, so it has no Abbe number.", "Sunlight (AM1.5G) offers 66.8 mA/cm² above the band gap of 0.45 eV, of which a film 500 nm thick on a mirror, with no reflection at its front, absorbs 60.9. With only the radiative loss of a perfect absorber with that gap, a film's efficiency would be 11.0%.", "The onsets share the error of HSE06's gap. In our tests on 27 semiconductors to which it gave under 1 eV, HSE06 missed the measured gap by 0.2 eV on average.", "The remaining notes are on the crystal's structure and ground state.", "In r²SCAN, a gap as narrow as this crystal's is often half the real one, or less."]}, "run_times": {"this_property": ["HSE06 single point with band energies, 2 runs (12 atoms, 32 k-points): 27 s (bands at 4 k-points) and 34 s (bands at 7 k-points) on 16 vCPUs (AMD EPYC).", "r²SCAN single point with independent-particle optics (12 atoms, 75 k-points, 170 bands, k·p interpolation between the k-points): 1.8 min on 4 vCPUs (AMD EPYC).", "r²SCAN single point with independent-particle optics (12 atoms, 75 k-points, 1 k-point for the optics, 47 empty bands): 34 s on 4 vCPUs (AMD EPYC).", "Together these used 26 vCPU-minutes."]}}